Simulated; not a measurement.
{"material": "amorphous Al₅₇Si₄₃ oxide", "family": "silicate glasses and oxynitrides", "design": {"base": "Si", "second": "Al", "second_percent": 57, "third": null, "third_percent": 0, "fourth": null, "fourth_percent": 0, "nitrogen": 0}, "nominal_atomic_percent": {"Al": 20.99, "O": 63.17, "Si": 15.84}, "method": "One cell of this glass, which learned potentials quenched from the melt and DFT then relaxed. One cell's values scatter about the glass's. Springs kept the hot anions from pairing. So fast a quench leaves more disorder than a real glass has, and the composition may really crystallise or unmix. VASP then calculated the cells in r²SCAN+rVV10 at one k-point, without spin. A cell counts as relaxed if no force is over 0.15 eV/Å. A learned potential proposes how the ions follow a strain or a field, and directions in which it slides are pinned. That can leave one cell's modulus a fifth too high. The moduli are Voigt's averages, an upper bound. Neighbours are counted within 1.32 times the cation's usual distance to its three nearest anions, and their means are over the cations. The mean bond length averages each kind of bond's median. The formation energy is from the elements' crystals and molecules, whose runs had their own cutoff and k-meshes, with no correction. The electrons' responses are plain r²SCAN's. The spectrum is of independent electrons on a finer mesh, with the empty bands raised by HSE06's shift. Tauc's line is fitted where α is 30,000 to 200,000 per cm, and no gap is given where it ends well below the cells' lowest transitions. The index is at 633 nm, from ε∞ in a finite field, with that spectrum's dispersion.", "check_against_measurements": {"summary": "Against measurements on dense films and bulk glasses of oxides and oxynitrides, this method's mean error, and its root-mean-square error in a change, were: density 1% low and 5% (45 cases); Young's modulus 18% low and 21% (29 cases); index 1% high and 3% (34 cases); dielectric constant κ 3% low and 37% (76 cases); Tauc gap 13% low and 23% (31 cases, and 1 with no value). Over amorphous materials of all sorts, they were 1% high and 2% for 50 bond lengths, and 1% high and 13% for 53 coordination numbers. No formation energy or thermal conductivity was compared.", "properties": {"density": {"bar": "met", "least_change_taken_as_resolved": "12%"}, "Young's modulus": {"bar": "missed, with an error in a change of 21% (23% among films), against a bar of 11% and 64% for predicting no change", "least_change_taken_as_resolved": "26%"}, "refractive index": {"bar": "missed, with an error in a change of 4.1% among films, against a bar of 3.5% and 19% for predicting no change", "least_change_taken_as_resolved": "7%"}, "dielectric constant κ": {"bar": "missed, with an error in a change of 37% (45% among films), against a bar of 15% and 90% for predicting no change", "least_change_taken_as_resolved": "45%"}, "Tauc gap": {"bar": "missed, with an error in a change of 23%, against a bar of 9% and 39% for predicting no change", "least_change_taken_as_resolved": "26%"}, "mean bond length": {"bar": "missed, with an error in a change of 2.7% among films, against a bar of 2% and 22% for predicting no change", "least_change_taken_as_resolved": "4%"}, "mean coordination number": {"bar": "missed, with an error in a change of 13% (15% among films), against a bar of 10% and 69% for predicting no change", "least_change_taken_as_resolved": "17%"}}}, "atoms_in_the_cell": {"Al": 20, "O": 62, "Si": 16}, "density_g_per_cm3": 2.681, "youngs_modulus_gpa": 87.665, "mean_coordination": 4.111, "mean_bond_length_angstrom": 1.714, "formation_energy_ev_per_atom": -3.063, "static_dielectric_constant": 5.97, "refractive_index": 1.575, "tauc_gap_ev": 6.247, "bulk_modulus_gpa": 47.198, "shear_modulus_gpa": 36.821, "electronic_dielectric_constant": 2.449, "hse06_gap_between_levels_at_gamma_ev": 5.824, "failures": [], "structure_from_the_learned_potential": {"cubic_cell_side_angstrom": 10.74, "positions_angstrom": {"Al": [[8.216, 9.183, 9.539], [5.622, 9.026, 3.452], [9.962, 1.886, 1.161], [3.225, 8.39, 7.13], [6.474, 8.805, 0.888], [8.193, 8.148, 4.774], [2.779, 3.727, 4.121], [7.384, 2.924, 2.186], [3.425, 4.25, 7.324], [6.491, 0.812, 8.384], [9.288, 9.673, 1.888], [3.216, 8.849, 1.468], [2.009, 1.849, 7.934], [0.231, 3.848, 3.542], [5.489, 3.996, 5.606], [6.962, 5.8, 2.047], [8.844, 0.491, 4.005], [4.083, 1.926, 9.653], [8.976, 10.359, 6.838], [6.008, 0.844, 2.798]], "O": [[5.727, 4.792, 1.332], [8.471, 5.515, 1.18], [3.655, 3.738, 2.693], [5.465, 0.929, 9.741], [8.117, 9.528, 0.564], [0.236, 6.007, 0.703], [2.431, 5.639, 7.532], [5.666, 2.326, 1.946], [10.607, 10.366, 7.591], [1.182, 9.538, 9.733], [9.77, 0.575, 2.365], [7.572, 1.502, 3.256], [0.396, 1.111, 0.157], [7.469, 4.218, 5.977], [6.471, 6.863, 7.059], [8.336, 6.426, 4.531], [5.608, 0.261, 6.972], [3.588, 2.697, 8.096], [1.786, 10.62, 4.031], [5.883, 10.056, 1.977], [1.562, 5.047, 3.956], [3.13, 9.64, 5.952], [4.02, 8.621, 8.628], [6.563, 8.454, 9.797], [4.067, 7.244, 6.128], [5.168, 4.646, 7.347], [9.44, 3.504, 7.592], [10.697, 5.692, 8.342], [3.809, 9.009, 3.259], [8.923, 8.79, 6.147], [1.883, 7.894, 4.475], [4.608, 8.307, 0.458], [5.601, 5.584, 4.801], [10.505, 3.643, 1.86], [5.607, 10.717, 4.299], [7.428, 4.913, 8.545], [1.336, 7.987, 7.688], [8.395, 2.553, 0.883], [8.477, 9.431, 3.499], [2.126, 7.535, 1.617], [10.25, 0.816, 5.023], [7.852, 0.517, 5.633], [3.941, 3.157, 0.115], [9.978, 3.999, 10.139], [5.785, 2.328, 5.189], [7.955, 10.492, 8.389], [1.362, 2.532, 4.032], [10.511, 8.631, 1.369], [7.411, 4.387, 3.262], [7.068, 2.372, 7.845], [10.73, 6.79, 3.152], [3.62, 3.858, 5.596], [6.527, 7.553, 2.194], [0.411, 6.32, 5.859], [9.651, 4.069, 4.57], [9.663, 8.374, 9.053], [1.092, 3.245, 8.356], [2.518, 0.963, 9.421], [2.602, 10.392, 0.984], [5.209, 6.333, 9.359], [6.298, 8.158, 4.838], [1.783, 1.374, 6.311]], "Si": [[0.242, 9.105, 8.505], [0.55, 7.285, 1.648], [2.659, 9.323, 4.468], [5.557, 6.929, 5.688], [0.998, 6.57, 4.383], [7.862, 3.682, 7.544], [8.257, 4.841, 4.627], [6.097, 5.726, 8.154], [1.089, 1.079, 4.918], [9.86, 4.837, 0.773], [4.657, 3.59, 1.462], [4.994, 7.925, 9.646], [10.529, 4.096, 8.631], [1.621, 0.133, 10.548], [6.195, 0.826, 5.62], [1.02, 6.36, 7.361]]}}, "structure_relaxed_by_dft": {"cubic_cell_side_angstrom": 10.705, "positions_angstrom": {"Al": [[8.193, 9.154, 9.509], [5.62, 8.989, 3.435], [9.914, 1.876, 1.137], [3.204, 8.357, 7.097], [6.45, 8.797, 0.881], [8.182, 8.127, 4.778], [2.765, 3.729, 4.114], [7.353, 2.921, 2.166], [3.396, 4.233, 7.327], [6.468, 0.8, 8.379], [9.264, 9.645, 1.886], [3.211, 8.814, 1.477], [2.022, 1.825, 7.897], [0.225, 3.824, 3.526], [5.453, 3.981, 5.598], [6.943, 5.795, 2.029], [8.811, 0.499, 3.999], [4.072, 1.908, 9.629], [8.962, 10.35, 6.827], [5.975, 0.856, 2.802]], "O": [[5.705, 4.796, 1.319], [8.438, 5.501, 1.143], [3.632, 3.757, 2.683], [5.445, 0.9, 9.74], [8.098, 9.5, 0.563], [0.242, 5.979, 0.679], [2.436, 5.651, 7.525], [5.634, 2.339, 1.951], [10.588, 10.368, 7.593], [1.203, 9.476, 9.709], [9.739, 0.583, 2.362], [7.544, 1.513, 3.251], [0.376, 1.086, 0.138], [7.434, 4.195, 5.96], [6.446, 6.846, 7.043], [8.323, 6.407, 4.543], [5.587, 0.239, 6.973], [3.603, 2.668, 8.071], [1.783, 10.586, 3.988], [5.864, 10.039, 1.972], [1.543, 5.032, 3.936], [3.111, 9.618, 5.934], [3.99, 8.587, 8.596], [6.542, 8.438, 9.754], [4.046, 7.228, 6.078], [5.145, 4.632, 7.333], [9.416, 3.467, 7.554], [10.65, 5.672, 8.316], [3.805, 8.962, 3.252], [8.916, 8.776, 6.145], [1.849, 7.879, 4.454], [4.596, 8.29, 0.461], [5.587, 5.558, 4.778], [10.451, 3.62, 1.849], [5.591, 10.668, 4.295], [7.417, 4.894, 8.527], [1.322, 7.973, 7.641], [8.344, 2.527, 0.851], [8.458, 9.402, 3.496], [2.133, 7.49, 1.611], [10.217, 0.817, 5.013], [7.826, 0.525, 5.626], [3.915, 3.153, 0.107], [9.972, 3.948, 10.097], [5.739, 2.316, 5.176], [7.946, 10.477, 8.377], [1.364, 2.523, 4.013], [10.491, 8.613, 1.354], [7.396, 4.383, 3.236], [7.029, 2.359, 7.83], [10.671, 6.763, 3.125], [3.589, 3.856, 5.596], [6.512, 7.541, 2.189], [0.396, 6.288, 5.839], [9.614, 4.031, 4.558], [9.633, 8.336, 9.019], [1.128, 3.254, 8.283], [2.509, 0.953, 9.394], [2.597, 10.361, 1.0], [5.196, 6.309, 9.35], [6.297, 8.13, 4.825], [1.804, 1.357, 6.276]], "Si": [[0.248, 9.076, 8.478], [0.553, 7.255, 1.629], [2.652, 9.291, 4.449], [5.542, 6.906, 5.663], [0.974, 6.549, 4.36], [7.837, 3.661, 7.521], [8.227, 4.821, 4.615], [6.081, 5.705, 8.14], [1.094, 1.075, 4.887], [9.828, 4.81, 0.752], [4.63, 3.599, 1.452], [4.972, 7.904, 9.614], [10.507, 4.07, 8.586], [1.616, 0.117, 10.518], [6.164, 0.819, 5.618], [1.011, 6.343, 7.337]]}}, "run_times": ["melt and quench on the learned potential PET-MAD-S 1.6, 3 runs (103 atoms): 3,483 to 9,399 s each on 4 vCPUs (AMD EPYC, Intel Xeon).", "r²SCAN+rVV10 relaxation in VASP, 6 runs (98 to 103 atoms): 184 to 324 s each on 16 vCPUs (AMD EPYC, Intel Xeon).", "r²SCAN response to a field in VASP, 4 runs (98 to 103 atoms): 672 to 930 s each on 16 vCPUs (AMD EPYC, Intel Xeon).", "r²SCAN+rVV10 force constants in VASP, 4 runs (98 to 103 atoms): 331 to 499 s each on 16 vCPUs (AMD EPYC, Intel Xeon).", "r²SCAN+rVV10 elastic constants in VASP, 6 runs (98 to 103 atoms): 525 to 809 s each on 16 vCPUs (AMD EPYC, Intel Xeon).", "HSE06 levels in VASP, 4 runs (98 to 103 atoms): 75 to 126 s each on 16 vCPUs (AMD EPYC, Intel Xeon).", "r²SCAN optical spectrum in VASP, 4 runs (98 to 103 atoms): 328 to 542 s each on 16 vCPUs (AMD EPYC, Intel Xeon).", "melt and quench on the learned potential PET-MAD-S 1.6 (with VASP's single points, to correct its pressure), 3 runs (98 to 103 atoms): 2,714 to 5,509 s each on 4 vCPUs (AMD EPYC, Intel Xeon)."]}